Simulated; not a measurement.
{"formula": "NbV5Ga2", "space_group": "Pbam", "property": "relaxed structure and formation energy", "method": {"name": "r²SCAN", "program": "dft", "known_error": "On magnetic metals in our tests, it missed measured formation enthalpies by 0.08 eV per atom and volumes by 2% on average. Its competing phases and elements may have used any of our builds. Put on one zero, their energies agreed within 0.13 meV per atom in nine of ten, but about one magnetic run in fifty ended in another state."}, "notes": ["A learned potential took the relaxation's first steps, and DFT finished it. No distortion of lower symmetry was looked for, except any that an order of spins or orbitals brings, so the crystal may be unstable against one.", "The hull is built from a list of measured and predicted phases of these elements, in the same method. Most of those were relaxed by a learned potential and then loosely by DFT, which in a few left the potential's cell as it was.", "In our tests the cohesive energies of 22 transition metals missed by 0.4 eV per atom on average, and a compound carries its elements' errors in proportion.", "The states at the Fermi level are averaged over about 0.1 eV.", "A label such as V1 counts that element's sites, in the structure's order.", "The formation energy is relative to bcc Nb, bcc V and α-Ga.", "Our list of phases has no other structure of this formula, so none was compared."], "caution": "Some of these results are doubtful; see the notes after them.", "values": {"formation_energy_eV_per_atom": -0.197, "energy_above_hull_meV_per_atom": 87, "cohesive_energy_eV_per_atom": 4.63, "band_gap_eV": 0.0, "states_at_fermi_level_per_eV_per_atom": 0.77, "unenhanced_sommerfeld_coefficient_mJ_per_K2_per_mol_of_atoms": 1.83, "density_g_per_cm3": 7.18, "volume_Å3_per_atom": 14.08, "magnetic_order": "ferromagnetic", "kind_of_order_is_decided_in_this_method": false, "net_moment_μB_per_formula_unit": 0.56, "dimensions_of_bonding": 3, "is_polar": false, "nearest_neighbours_Å": {"V–V": 2.54, "V–Ga": 2.56, "Nb–V": 2.62}, "neighbours": {"Nb": "10 V (8 at 2.62 to 2.72 and 2 at 3.31 Å) and 4 Ga at 2.89 Å", "V1": "6 V (2 at 2.54 and 4 at 2.94 Å), 2 Nb at 2.62 Å and 4 Ga at 2.64 Å [distorted cuboctahedron]", "V2": "7 V at 2.54 to 2.87 Å, 2 Nb at 2.72 and 3.31 Å and 4 Ga (2 at 2.75 and 2 at 2.85 Å)", "V3": "4 Ga at 2.56 to 2.68 Å, 6 V (2 at 2.62, 2 at 2.87 and 2 at 2.94 Å) and 2 Nb at 2.69 Å [cuboctahedron]", "Ga": "10 V at 2.56 to 2.85 Å and 2 Nb at 2.89 Å"}, "shortest_distances_of_other_pairs_Å": {"Ga–Ga": 3.28}, "lowest_mixture_of_other_formulas": [{"formula": "V3Ga", "space_group": "Fm-3m", "share_of_atoms": 0.75, "formation_energy_eV_per_atom": -0.278, "structure_is_from": "our own calculations"}, {"formula": "Nb3Ga2", "space_group": "P4/mbm", "share_of_atoms": 0.156, "formation_energy_eV_per_atom": -0.449, "structure_is_from": "the Materials Project"}, {"formula": "NbV2", "space_group": "P6_3/mmc", "share_of_atoms": 0.094, "formation_energy_eV_per_atom": -0.063, "structure_is_by_analogy": true}], "energy_above_that_mixture_meV_per_atom": 87}, "structure": {"cell": {"a": 5.241, "b": 10.369, "c": 4.147}, "sites": [["Nb", "2a", 0, 0, 0], ["V", "2c", 0, 0.5, 0], ["V", "4g", 0.0862, 0.2585, 0], ["V", "4h", 0.1983, 0.8685, 0.5], ["Ga", "4h", 0.2009, 0.6214, 0.5]], "relaxed_in": "r²SCAN", "before_relaxation": {"source": "a calculated one from the Alexandria database", "space_group": "Pbam", "cell": {"a": 5.28, "b": 10.418, "c": 4.168}, "sites": [["Nb", "2a", 0, 0, 0], ["V", "2c", 0, 0.5, 0], ["V", "4g", 0.0902, 0.259, 0], ["V", "4h", 0.1961, 0.8685, 0.5], ["Ga", "4h", 0.1989, 0.6213, 0.5]]}}, "notes_on_the_results": {"notes": ["The magnetic order is undecided, since the lowest states are too close to rank with confidence. DFT often gives a metal weak moments that the real one lacks, so this one's may not be real."]}, "run_times": {"relaxation_and_ground_state": ["The learned potential PET-OMat, first guess at the structure, which DFT may not use (16 atoms): 10 s on 4 vCPUs (AMD EPYC).", "r²SCAN single point, 2 runs (16 atoms): 28 s (210 k-points, light settings) and 29 s (48 k-points, spin-polarised) on 4 vCPUs (Intel Xeon).", "r²SCAN single point, 78 runs (16 atoms): from 9 s (216 k-points, spin-polarised, light settings) to 2.1 min (210 k-points, spin-polarised, light settings) on 16 vCPUs, summing to 76 min.", "r²SCAN relaxation, 3 runs (16 atoms, spin-polarised): from 47 s (180 k-points, 6 steps) to 2.9 min (378 k-points, 6 steps) on 16 vCPUs (Intel Xeon), summing to 6.3 min.", "r²SCAN single point, 8 runs (spin-polarised, light settings): from 2.5 min (32 atoms, 108 k-points) to 13 min (16 atoms, 210 k-points) on 16 vCPUs, summing to 45 min.", "r²SCAN single point with band energies (16 atoms, 378 k-points, bands at 197 k-points, spin-polarised): 60 s on 16 vCPUs (Intel Xeon).", "Together these used 34 vCPU-hours."]}}